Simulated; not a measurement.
{"step": "MoO2Cl* → MoO2* + Cl*", "face": "Mo(110)", "about": "Part of a network of reactions for the thermal atomic layer deposition of Mo on itself. The slab was cut from the crystal at rev-vdW-DF2's lattice (a = 3.149 Å), and is 6.7 Å thick, with its lowest 50% of atoms held. In rev-vdW-DF2's tests of this slab with Cl, CO and an adatom, a finer k-mesh than the energies' moved an energy of adsorption by up to 0.03 eV (1.5%), a wider cell (where the site was the same) by 0.02 eV (0.8%), and more held layers by 0.02 eV (0.9%), where the percentages are of those energies' mean size. ", "method": "Plane-wave PAW DFT in our DFT code. rev-vdW-DF2 made the structures and vibrations, from starts that learned potentials proposed, and r²SCAN+rVV10, optB88-vdW and RPBE are single points on those structures. optB88-vdW is close kin to rev-vdW-DF2, so their agreement shows little, and RPBE has no dispersion, so it binds large fragments too weakly. A star marks what is adsorbed. Each fragment is alone in its cell on a clean face, where a film that grows is crowded and rough. Energies are electronic, with no zero-point energy unless they say so. The slab is Mo64, with its lowest 32 atoms held, in a cell of 1.12 nm² by 22.5 Å, with a dipole correction. Its k-mesh is 2×2 shifted for structures and 3×3 for energies, which are extrapolated from a Gaussian smearing of 0.2 eV. Each energy had a search for lower electronic states. rev-vdW-DF2's also tested for a magnet, and the other methods have spin only where it found one. Wavenumbers are with the slab held still, so by the reduced mass the stretch of a bond to one of its atoms is too low, by up to about half where that atom is much the lighter. Reactants and products are each at their lowest found, and apart, from runs that aren't among those timed here. Atoms count as bonded within 1.22 times the sum of their covalent radii plus 0.1 Å, and hollows of different stacking aren't told apart.", "search": "The learned potential PET-MAD began 18 scans and 40 guesses with the bonds half made, and refined the lowest, which it also tried at 24 other places. Another learned potential climbed from 32 copies of the lowest tops. DFT tried 4 of the lowest paths, and a lower one may exist. Moves between sites and conformers are taken to be faster than the step. One calculator jumped between all these structures, which is the likely cause of any warning on its trajectory's energy.", "known_errors": ["Against 15 barriers of small molecules on Ru, Rh, Ir and NiAl, derived from measurements (three are those of functionals that match molecular beams, one of them RPBE), the mean absolute error was 0.41 eV (46% of the mean size) in rev-vdW-DF2, 0.50 (55%) in r²SCAN+rVV10, 0.35 (39%) in optB88-vdW and 0.16 (18%) in RPBE. On average rev-vdW-DF2 put the 7 from the gas 0.56 eV (77%) too low, the 5 splittings on the surface 0.29 eV (31%) too low and the 3 recombinations 0.28 eV (22%) too high. In rev-vdW-DF2, 29 differences between them of over 0.2 eV (0.87 on average) were 58% off, and 86% had the right sign. So rev-vdW-DF2 missed our pass mark (0.2 eV and 25%, with differences under 50% off and 85% right in sign). RPBE met it. Trends between faces are barely tested. No measured case had a halogen, a precursor or a large ligand, or was on Mo or a silicide.", "In all 26 whole reactions that were checked against tabulated enthalpies (of metal halides, carbonyls and RuO₄), all four methods put the way from the gaseous precursor to the film too far uphill, by a mean 1.6 to 1.9 eV a molecule (47% to 57% of the mean size). Their spread doesn't show this error, and how it's shared among the steps is unknown.", "A random 162 steps were searched again on PET-MAD alone, about three times as hard and from another seed. In rev-vdW-DF2 its top was over 0.1 eV lower (about 14% of a typical barrier) in 24, and that much higher in 11. Only 10 of the lower ones were converged saddles that lead to the products, and those were at most 0.5 eV lower.", "As a test of the program alone, VASP made r²SCAN+rVV10 single points on the same structures for 1099 steps of smaller fragments without spin. Its barriers differed from our DFT code's by a mean 0.004 eV (0.6% of their mean size), and by at most 0.03."], "outcome": "The top is a saddle that was converged on DFT's forces, with a negative curvature along its mode. DFT relaxations from its two sides gave the structures before and after it. Those could stop at 0.05 eV/Å, so either may be a shelf and no true minimum. The saddle's mode hardly changes the reacting Mo–Cl distance, so it's mainly another motion, such as a turn, a slide or an approach to the slab.", "top_above_the_reactants_eV": {"rev-vdW-DF2": 0.22, "r²SCAN+rVV10": 0.26, "optB88-vdW": 0.21, "RPBE": 0.13, "range": "0.13 eV, 63% of their mean size (0.05 eV without RPBE)"}, "reaction_energy_eV": {"rev-vdW-DF2": -0.5, "r²SCAN+rVV10": -0.49, "optB88-vdW": -0.46, "RPBE": -0.39, "range": "0.11 eV, 24% of their mean size (0.04 eV without RPBE)", "signs": "agree"}, "rates": {"about": "By transition-state theory, at kT/h over the highest in free energy of the top and the two sides, with no tunnelling, diffusion or count of equivalent paths. Where two fragments meet, a constant is per site, and is to be multiplied by both coverages. The adsorbate's atoms vibrate harmonically on a rigid slab, with imaginary modes and those under 50 cm⁻¹ raised to that, which understates the entropy of what is loosely bound.", "°C": [200, 300, 400], "forward": {"rev-vdW-DF2_zero_point_change_to_the_top_eV": 0.0, "rev-vdW-DF2_prefactor_over_the_top_at_300_°C_per_s": "2.9e+12", "log10_rate_constant_per_s": {"rev-vdW-DF2": [10.1, 10.5, 10.8], "r²SCAN+rVV10": [9.7, 10.2, 10.5], "optB88-vdW": [10.2, 10.6, 10.9], "RPBE": [11.0, 11.3, 11.5], "range": [1.3, 1.1, 1.0], "range_without_RPBE": [0.5, 0.4, 0.4]}}, "backward": {"rev-vdW-DF2_zero_point_change_to_the_top_eV": -0.01, "rev-vdW-DF2_prefactor_over_the_top_at_300_°C_per_s": "6.8e+12", "log10_rate_constant_per_s": {"rev-vdW-DF2": [5.2, 6.6, 7.5], "r²SCAN+rVV10": [5.0, 6.4, 7.3], "optB88-vdW": [5.8, 7.1, 7.9], "RPBE": [7.4, 8.3, 9.0], "range": [2.4, 1.9, 1.7], "range_without_RPBE": [0.8, 0.7, 0.6]}}}, "in_rev-vdW-DF2": {"apart": {"MoO2Cl*": "Mo to 4 Mo; Cl to 1 Mo; O to 3 Mo (×2)", "MoO2*": "Mo to 4 Mo; O to 3 Mo (×2)", "Cl*": "Cl to 3 Mo"}, "along_the_path": {"before": {"eV_against_the_top_on_the_structures_mesh": -0.21, "parting_Mo1–Cl2_Å": 2.3, "bonded": "Mo to 4 Mo; O to 3 Mo (×2)"}, "top": {"eV_against_the_top_on_the_structures_mesh": 0.0, "parting_Mo1–Cl2_Å": 2.37, "bonded": "Mo to 4 Mo; O to 3 Mo (×2)"}, "after": {"eV_against_the_top_on_the_structures_mesh": -0.59, "parting_Mo1–Cl2_Å": 3.55, "bonded": "Mo to 4 Mo; Cl to 3 Mo; O to 3 Mo (×2)"}}, "at_the_top": {"bonds_to_the_slab_Å": {"Mo1–Mo(s)": [2.43, 2.51, 2.7, 3.02], "O3–Mo(s)": [2.06, 2.1, 2.15], "O4–Mo(s)": [2.11, 2.14, 2.26]}, "own_bonds_Å": {"Mo1–Cl2": 2.37, "Mo1–O3": 2.22, "Mo1–O4": 2.1}, "bader_charge_e": -1.93, "bader_charges_e": {"Mo1": 0.86, "Cl2": -0.57, "O3": -1.1, "O4": -1.12}, "work_function_eV": {"clean": 4.84, "with_it": 5.07}, "d_band_centre_of_the_bonded_atoms_when_clean_eV": -0.21, "largest_move_of_a_slab_atom_Å": 0.16, "wavenumbers_cm-1": "66i 71 109 145 212 274 313 327 338 378 460 467", "structure_Å": "Mo1 0.00 0.00 1.84; Cl2 1.13 -1.54 3.24; O3 2.08 0.62 1.37; O4 -2.05 -0.19 1.44; Mo(s) -0.95 -1.23 -0.03; Mo(s) -1.97 1.47 0.10; Mo(s) 1.78 -1.13 0.16; Mo(s) 0.75 1.54 0.01; Mo(s) 3.53 1.40 0.14; Mo(s) -3.66 -1.06 0.12"}}, "run_times": ["a search for a fragment's poses with the learned potential PET-MAD (68 atoms): 142 s on 16 vCPUs (AMD EPYC).", "a search for a step's saddles with the learned potential PET-MAD (68 atoms): 395 s on 16 vCPUs (AMD EPYC).", "rev-vdW-DF2 search for a saddle and its ends in our DFT code, with the learned potential PET-MAD choosing the steps, 2 runs (68 atoms): 334 to 729 s each on 16 vCPUs (AMD EPYC).", "rev-vdW-DF2 relaxation of a slab in our DFT code (64 atoms): 29 s on 16 vCPUs (AMD EPYC).", "rev-vdW-DF2 single point on a slab in our DFT code, with a search for lower electronic states, 3 runs (64 to 68 atoms): 19 to 259 s each on 16 vCPUs (AMD EPYC).", "r²SCAN+rVV10 single point on a slab in our DFT code, with a search for lower electronic states, 2 runs (64 to 68 atoms): 123 to 125 s each on 16 vCPUs (AMD EPYC).", "optB88-vdW single point on a slab in our DFT code, with a search for lower electronic states, 2 runs (64 to 68 atoms): 37 to 39 s each on 16 vCPUs (AMD EPYC).", "RPBE single point on a slab in our DFT code, with a search for lower electronic states, 2 runs (64 to 68 atoms): 32 to 34 s each on 16 vCPUs (AMD EPYC).", "searches for saddles and their ends with a learned potential, and not DFT (68 atoms): 23 s on one shared H100.", "rev-vdW-DF2 force constants of an adsorbate by finite differences in our DFT code (68 atoms): 262 s on 16 vCPUs (AMD EPYC)."]}